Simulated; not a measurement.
{"formula": "Tl2BaCaI6", "space_group": "R3", "property": "relaxed structure and formation energy", "method": {"name": "r²SCAN+rVV10", "program": "our DFT code"}, "notes": ["A learned potential took the relaxation's first steps, and DFT finished it. No distortion of lower symmetry was looked for, except any that an order of spins or orbitals brings, so the crystal may be unstable against one.", "The values with spin–orbit coupling rest on a further run, with no atom moved. All the others leave it out. In our tests on six compounds, our DFT code and VASP differed by 0.01 eV per atom on average in the coupling's effect on the formation energy.", "The hull is built from a list of measured and predicted phases of these elements, in the same method. Most of those were relaxed by a learned potential and then loosely by DFT, which in a few left the potential's cell as it was.", "Without spin–orbit coupling, which lowers free atoms of Tl, Pb, Bi and Po, the cohesive energy is too high.", "A label such as Tl1 counts that element's sites, in the structure's order.", "Our list of phases has no other structure of this formula, so none was compared.", "Without spin–orbit coupling, the gap in r²SCAN+rVV10 of a halide of Tl or Pb is typically about 10% too narrow.", "With spin–orbit coupling a gap in r²SCAN+rVV10 is usually too narrow, so it needn't be nearer the real one than the gap without."], "structure": {"cell": {"a": 8.607, "c": 21.768}, "sites": [["Tl", "3a", 0, 0, 0], ["Tl", "3a", 0, 0, 0.492], ["Ba", "3a", 0, 0, 0.2023], ["Ca", "3a", 0, 0, 0.6971], ["I", "9b", 0.004, 0.3832, 0.4382], ["I", "9b", 0.0554, 0.682, 0.274]], "relaxed_in": "r²SCAN+rVV10", "before_relaxation": {"source": "a calculated one from the Alexandria database", "space_group": "R3", "cell": {"a": 8.66, "c": 22.698}, "sites": [["Tl", "3a", 0, 0, 0], ["Tl", "3a", 0, 0, 0.4956], ["Ba", "3a", 0, 0, 0.1979], ["Ca", "3a", 0, 0, 0.6948], ["I", "9b", 0.0031, 0.3821, 0.4348], ["I", "9b", 0.0575, 0.6885, 0.2739]]}}, "values": {"formation_energy_eV_per_atom": -1.405, "energy_above_hull_meV_per_atom": 73, "cohesive_energy_eV_per_atom": 3.19, "band_gap_eV": 3.85, "gap_is_direct": false, "least_direct_gap_eV": 3.98, "density_g_per_cm3": 4.81, "volume_Å3_per_atom": 46.55, "magnetic_order": "none", "formation_energy_with_spin_orbit_eV_per_atom": -1.359, "band_gap_with_spin_orbit_eV": 3.28, "least_direct_gap_with_spin_orbit_eV": 3.32, "dimensions_of_bonding": 3, "is_polar": true, "nearest_neighbours_Å": {"Ca–I": 3.11, "Ba–I": 3.39, "Tl–I": 3.44}, "neighbours": {"Tl1": "6 I (3 at 3.44 and 3 at 3.55 Å) [TlI₆ octahedron, angles 76 to 107°]", "Tl2": "6 I (3 at 3.48 and 3 at 3.52 Å) [TlI₆ octahedron, angles 75 to 109°]", "Ba": "6 I (3 at 3.39 and 3 at 3.44 Å) [BaI₆ octahedron, angles 86 to 100°]", "Ca": "6 I (3 at 3.11 and 3 at 3.14 Å) [CaI₆ octahedron, angles 85 to 95°]", "I1": "1 Ca at 3.11 Å, 1 Ba at 3.44 Å and 2 Tl at 3.48 and 3.55 Å", "I2": "1 Ca at 3.14 Å, 1 Ba at 3.39 Å and 2 Tl at 3.44 and 3.52 Å"}, "lowest_mixture_of_other_formulas": [{"formula": "Tl4CaI6", "space_group": "Pbam", "share_of_atoms": 0.367, "formation_energy_eV_per_atom": -1.04, "structure_is_by_analogy": true}, {"formula": "TlCaI3", "space_group": "Cmcm", "share_of_atoms": 0.333, "formation_energy_eV_per_atom": -1.406, "structure_is_from": "the Materials Project"}, {"formula": "BaI2", "space_group": "Pnma", "share_of_atoms": 0.3, "formation_energy_eV_per_atom": -2.096, "structure_is_from": "the Materials Project"}], "energy_above_that_mixture_meV_per_atom": 73}, "notes_on_the_results": {"notes": ["Through its 6 I, Tl1 shares a face with 1 Ba, edges with 3 Ca, and corners with 6 Tl (Tl–I–Tl 119 to 128°) and 3 Ba. Through its 6 I, Tl2 shares a face with 1 Ca, edges with 3 Ba, and corners with 6 Tl (Tl–I–Tl 119 to 128°) and 3 Ca. Through its 6 I, Ba shares a face with 1 Tl, edges with 3 Tl, and corners with 3 Tl and 6 Ca. Through its 6 I, Ca shares a face with 1 Tl, edges with 3 Tl, and corners with 3 Tl and 6 Ba.", "The formation energy is relative to hcp Tl, bcc Ba, fcc Ca and solid I₂.", "No moments survive from a start with parallel spins.", "The band gap is indirect, from Γ to a point near k = (0.07, 0.14, 1.47). The least direct gap lies at a point near k = (0.09, 0, 0.13). Here k is in the reciprocal axes of the conventional cell."], "on_the_method": {"known_error": "On compounds with a large volume per atom in our tests, it missed measured formation enthalpies by 0.06 eV per atom and volumes by 1.7% on average. Its competing phases and elements may have used any of our builds. Put on one zero, their energies agreed within 0.13 meV per atom in nine of ten, but about one magnetic run in fifty ended in another state."}}, "run_times": {"relaxation_and_ground_state": ["The learned potential PET-MAD, first guess at the structure, which DFT may not use (10 atoms): 13 s on 4 vCPUs (AMD EPYC).", "Our DFT code, r²SCAN+rVV10 single point, 2 runs (10 atoms): 12 s (16 k-points) and 22 s (25 k-points, spin-polarised) on 4 vCPUs (Intel Xeon).", "Our DFT code, r²SCAN+rVV10 relaxation, 2 runs (10 atoms): 12 s (98 k-points, 2 steps) and 17 s (25 k-points, 6 steps) on 16 vCPUs (Intel Xeon).", "Our DFT code, r²SCAN+rVV10 single point with band energies, 3 runs (10 atoms, 3×3×3 k-mesh): from 16 s (bands at 36 k-points) to 26 s (bands at 30 k-points) on 16 vCPUs (Intel Xeon), summing to 62 s.", "Our DFT code, r²SCAN+rVV10 single point with band energies (10 atoms, 3×3×3 k-mesh, bands at 15 k-points): 37 s on 4 vCPUs (Intel Xeon).", "Our DFT code, r²SCAN+rVV10+SOC single point with band energies, 2 runs (10 atoms, 16 k-points): 25 s (bands at 12 k-points) and 26 s (with a search for the band edges over many further k-points) on 16 vCPUs (Intel Xeon).", "Together these used 43 vCPU-minutes."]}}